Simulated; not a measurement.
{"formula": "YN", "space_group": "P6_3/mmc", "property": "band gap", "method": {"name": "HSE06, without phonons or spin–orbit coupling, but for the values that name the coupling", "program": "dft", "known_error": "In our tests on 150 semiconductors to which it gave 1 to 4 eV, HSE06 missed the measured gap by 0.3 eV on average, and was up to about 1 eV too narrow in ionic ones."}, "structure": {"cell": {"a": 4.019, "c": 4.904}, "sites": [["Y", "2c", "1/3", "2/3", 0.25], ["N", "2d", "1/3", "2/3", 0.75]], "relaxed_in": "r²SCAN", "starting_structure": "a calculated one from the Materials Project"}, "values": {"band_gap_eV": 1.69, "gap_type": "indirect", "valence_top_at": "Γ", "conduction_bottom_at": "K", "least_direct_gap_eV": 1.98, "least_direct_gap_at": "K", "band_gap_with_spin_orbit_eV": 1.69}, "measured": ["Measured on YN (Fm-3m): band gap 1.5 eV.", "Measured on YN (Fm-3m): smallest direct gap 1.45 eV (powder, optical absorption edge)."], "ground_state": {"method": "r²SCAN", "program": "dft", "energy_above_hull_meV_per_atom": 105, "band_gap_eV": 1.11, "magnetic_order": "none"}, "notes_on_the_results": {"notes": ["Spin–orbit coupling doesn't change the gap in r²SCAN on this structure, and so is taken not to change HSE06's.", "The remaining notes are on the crystal's structure and ground state.", "The crystal lies 105 meV per atom above another structure of this formula, a measured one (COD 1538753) in space group Fm-3m."]}, "run_times": {"this_property": ["HSE06 single point with band energies (4 atoms, 294 k-points, bands at 2 k-points): 12 s on 16 vCPUs (AMD EPYC).", "r²SCAN+SOC single point with band energies (4 atoms, 180 k-points, with a search for the band edges over many further k-points): 8 s on 4 vCPUs (AMD EPYC).", "Together these used 3.7 vCPU-minutes.", "Of these, the runs added for a study of the band edges with spin–orbit coupling (methods run: r²SCAN+SOC) used 32 vCPU-seconds.", "A calculation may also rest on runs that weren't added for it."]}}